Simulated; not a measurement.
{"formula": "LiTaF6", "space_group": "R-3", "property": "large polarons", "method": {"name": "r²SCAN, by Fröhlich's model and Feynman's solution of it, from the band masses, the Born charges and the vibrations at Γ", "program": "dft", "known_error": "In our tests on six simple semiconductors and halides, the electrons' coupling lay within 20% of the value that follows from measurements in five (listed by Devreese, arXiv:cond-mat/0004497) and was half of it in CuCl (whose measured phonon we took from memory), and holes, edges of d or f bands and compounds of Pb, Bi or Po weren't tested."}, "notes": ["Spin–orbit coupling is left out. Where an edge is made of the levels of Ta, other than s levels, it can change that carrier's mass severalfold, and the other values change with the mass.", "Masses are in electron masses, at the polar phonons' energy from each band edge, and α is the Fröhlich coupling. The model leaves out short-range forces, which can trap a carrier whatever its α.", "Here k is in the reciprocal vectors of the cell that is given.", "The remaining notes are on the crystal's structure and ground state.", "The gap of a halide in r²SCAN is typically 25 to 35% too narrow, by our tests.", "With spin–orbit coupling a gap in r²SCAN is usually too narrow, so it needn't be nearer the real one than the gap without."], "caution": "Some of these results are doubtful; see the notes after them.", "values": {"electron_frohlich_coupling": 18.6, "electron_polaron_binding_meV": null, "electron_polaron_mass_m_e": null, "hole_frohlich_coupling": 17.7, "hole_polaron_binding_meV": null, "hole_polaron_mass_m_e": null, "mean_longitudinal_polar_phonon_meV": 60}, "structure": {"cell": {"a": 5.205, "c": 13.618}, "sites": [["Li", "3a", 0, 0, 0], ["Ta", "3b", 0, 0, 0.5], ["F", "18f", 0.0088, 0.4023, 0.2475]], "relaxed_in": "r²SCAN", "starting_structure": "a calculated one from the Materials Project"}, "ground_state": {"method": "r²SCAN", "program": "dft", "energy_above_hull_meV_per_atom": 0, "magnetic_order": "none"}, "notes_on_the_results": {"notes": ["ε∞ is 2.13 and ε₀ is 6.11, and 1/ε∞ − 1/ε₀, as a mean over directions, is 0.307. The longitudinal polar modes that screen most lie between 30 and 84 meV.", "Electrons, at the zone-boundary point k = (0.5, 0, 0.5): the conductivity mass is 14, and α uses ⟨√m⟩² = 16. Summed over the polar modes, α is 18.64, and with a mean phonon of 60 meV the length √(ħ/2mω) is 2.0 Å. The polaron is bound by 2380 meV, and its mass is 46000. With the band's anisotropy, the coupling is taken to add to the polaron's mass as α = 20.89 would in a round band. By direction and band, the masses run from about 7.4 to 32 or more, so one mass stands for them only roughly. The polaron's binding and mass count as no value, since so strongly coupled a carrier may well trap itself and hop, which a large polaron's model doesn't describe. Another valley at Γ, 0.06 eV further from the gap, is left out.", "Holes, at Γ: the conductivity mass is 14, and α uses ⟨√m⟩² = 14, over 2 bands. Summed over the polar modes, α is 17.75, and with a mean phonon of 60 meV the length √(ħ/2mω) is 2.1 Å. The polaron is bound by 2180 meV, and its mass is 36000. With the band's anisotropy, the coupling is taken to add to the polaron's mass as α = 19.65 would in a round band. The bands' mixing, which is left out, would make the polaron heavier. By direction and band, the masses run from about 8.3 to 41 or more, so one mass stands for them only roughly. The polaron's binding and mass count as no value, since so strongly coupled a carrier may well trap itself and hop, which a large polaron's model doesn't describe."]}, "run_times": {"this_property": ["r²SCAN DFPT Γ-point phonons, permittivity and Born charges with their ground state (8 atoms, 98 k-points, further k-points of its own for the field's response): 13 s on 16 vCPUs (AMD EPYC).", "r²SCAN single point with band energies, 4 runs (8 atoms, 98 k-points): from 8 s (bands at 3 k-points) to 17 s (bands at 189 k-points) on 4 vCPUs (Intel Xeon), summing to 42 s.", "Together these used 6.3 vCPU-minutes."]}}